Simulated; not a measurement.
{"formula": "PaOI", "space_group": "C2/m", "property": "relaxed structure and formation energy", "method": {"name": "r²SCAN+rVV10", "program": "dft", "known_error": "On compounds of Pa to Cm in our tests, with or without rVV10, it missed over 50 measured formation enthalpies by 0.07 to 0.08 eV per atom and 147 volumes by 2.2% on average. Its competing phases and elements may have used any of our builds. Put on one zero, their energies agreed within 0.13 meV per atom in nine of ten, but about one magnetic run in fifty ended in another state."}, "notes": ["A learned potential took the relaxation's first steps, and DFT finished it. No distortion of lower symmetry was looked for, except any that an order of spins or orbitals brings, so the crystal may be unstable against one.", "The values with spin–orbit coupling rest on a further run, with no atom moved and the spins started along c. All the others leave it out. With Pa to Cm we haven't tested the coupling's effect on the formation energy against measurement, and it can differ much between functionals and between programs.", "The hull is built from a list of measured and predicted phases of these elements, in the same method. Most of those were relaxed by a learned potential and then loosely by DFT, which in a few left the potential's cell as it was.", "In our tests the cohesive energies of Th to Cm missed by up to 1 eV per atom.", "The states at the Fermi level are averaged over about 0.1 eV.", "The formation energy is relative to tetragonal Pa, O₂ molecules and solid I₂.", "Few compounds of Pa have been made, so a missing competing phase is likelier than usual.", "A partly filled 5f shell has several states in r²SCAN, and a calculation can end in one that is up to 0.1 eV per atom above the lowest, with another gap and another ranking of the magnetic orders.", "The moments on protactinium are the spins alone, without the orbital moment, which opposes the spin and is usually as large or larger. The real moments on protactinium, and their order, may be quite different, or they may vanish.", "Protactinium has no stable isotope, so this crystal is radioactive.", "r²SCAN+rVV10 can give a metal moments that are too large, or that the real one lacks, and can choose the wrong order."], "caution": "Some of these results are doubtful; see the notes after them.", "values": {"formation_energy_eV_per_atom": -2.439, "energy_above_hull_meV_per_atom": 13, "cohesive_energy_eV_per_atom": 6.16, "band_gap_eV": 0.0, "states_at_fermi_level_per_eV_per_atom": 0.27, "unenhanced_sommerfeld_coefficient_mJ_per_K2_per_mol_of_atoms": 0.64, "density_g_per_cm3": 8.47, "volume_Å3_per_atom": 24.42, "magnetic_order": "ferromagnetic", "kind_of_order_is_decided_in_this_method": false, "net_moment_μB_per_formula_unit": 1.0, "formation_energy_with_spin_orbit_eV_per_atom": -2.433, "band_gap_with_spin_orbit_eV": 0.0, "states_at_fermi_level_with_spin_orbit_per_eV_per_atom": 0.29, "dimensions_of_bonding": 2, "is_polar": false, "nearest_neighbours_Å": {"Pa–O": 2.3, "Pa–I": 3.25}, "neighbours": {"Pa": "4 O (2 at 2.30, 1 at 2.34 and 1 at 2.38 Å) and 3 I at 3.25 Å", "O": "4 Pa (2 at 2.30, 1 at 2.34 and 1 at 2.38 Å)", "I": "3 Pa at 3.25 Å"}, "shortest_distances_of_other_pairs_Å": {"Pa–Pa": 3.42}, "lowest_mixture_of_other_formulas": [{"formula": "PaOI2", "space_group": "R3m", "share_of_atoms": 0.667, "formation_energy_eV_per_atom": -2.22, "structure_is_from": "Alexandria"}, {"formula": "PaO2", "space_group": "Fm-3m", "share_of_atoms": 0.25, "formation_energy_eV_per_atom": -3.884, "structure_is_from": "the Materials Project"}, {"formula": "Pa", "share_of_atoms": 0.083}], "energy_above_that_mixture_meV_per_atom": 13}, "structure": {"cell": {"a": 6.899, "b": 3.918, "c": 11.021, "beta": 100.34}, "sites": [["Pa", "4i", 0.1129, 0, 0.3742], ["O", "4i", 0.2123, 0, 0.5929], ["I", "4i", 0.3816, 0, 0.1605]], "relaxed_in": "r²SCAN+rVV10", "before_relaxation": {"source": "a calculated one from the Alexandria database", "space_group": "C2/m", "cell": {"a": 6.864, "b": 3.963, "c": 12.002, "beta": 92.68}, "sites": [["Pa", "4i", 0.157, 0, 0.3836], ["O", "4i", 0.1735, 0, 0.5824], ["I", "4i", 0.4747, 0, 0.1901]]}}, "notes_on_the_results": {"notes": ["Another state ties with parallel spins, which are shown by convention.", "The crystal's relaxation moved far from the starting structure.", "Through its 4 O and 3 I, Pa shares edges with 9 Pa.", "The strongest bonds, judged by their lengths, form layers, and the shortest contact between those is I–I at 4.15 Å.", "Another structure of this formula, one from Alexandria in space group R-3m, lies 5 meV per atom above the crystal, which counts as a tie, and has nearly the same volume.", "The magnetic order is undecided, since the lowest states are too close to rank with confidence.", "It has no gap, as the valence and conduction bands overlap, by at least 0.35 eV. r²SCAN puts the filled 5f levels of protactinium too high and the empty ones too low, which can close a gap, and then makes its magnetic order unreliable. Such salts are usually insulators, so the real crystal may well have a gap.", "With spin–orbit coupling it has no gap, as the valence and conduction bands, of both spins together, overlap by at least 0.22 eV. Without it there is none, as they overlap by at least 0.35 eV. The two overlaps come from different k-points, so a change in them needn't all be the coupling's."]}, "run_times": {"relaxation_and_ground_state": ["The learned potential PET-MAD, first guess at the structure, which DFT may not use (6 atoms): 8 s on 4 vCPUs (Intel Xeon).", "r²SCAN+rVV10 single point, 8 runs (6 atoms): from 11 s (120 k-points, light settings) to 36 s (120 k-points, spin-polarised, light settings) on 4 vCPUs (Intel Xeon), summing to 2.9 min.", "r²SCAN+rVV10 single point, 15 runs (spin-polarised, light settings): from 8 s to 27 s (both of those: 12 atoms, 60 k-points) on 16 vCPUs, summing to 3.7 min.", "r²SCAN+rVV10 relaxation, 5 runs (spin-polarised): from 36 s (6 atoms, 288 k-points, 5 steps) to 59 s (6 atoms, 648 k-points, 5 steps) on 16 vCPUs (Intel Xeon), summing to 4.0 min.", "r²SCAN+rVV10 single point with band energies, 4 runs (6 atoms, 676 k-points, spin-polarised): from 16 s (bands at 66 k-points) to 46 s (bands at 37 k-points) on 16 vCPUs (Intel Xeon), summing to 1.9 min.", "r²SCAN+rVV10 single point with density of states (6 atoms, 120 k-points, 960-point k-mesh for the density of states, spin-polarised): 16 s on 16 vCPUs (Intel Xeon).", "r²SCAN+rVV10+SOC single point with density of states (6 atoms, 120 k-points, 960-point k-mesh for the density of states): 39 s on 16 vCPUs (Intel Xeon).", "r²SCAN+rVV10+SOC single point with band energies (6 atoms, 120 k-points, bands at 20 k-points): 13 s on 16 vCPUs (AMD EPYC).", "Together these used 3.1 vCPU-hours."]}}